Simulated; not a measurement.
{"formula": "Pd5Ag2Au5", "space_group": "C2/m", "property": "electric field gradients and quadrupole couplings", "method": {"name": "r²SCAN", "program": "our DFT code", "known_error": "These runs use's own PAW data, which differ from the ground state's."}, "notes": ["The gradients are for atoms at rest. Vzz is the tensor's principal value of largest size. A coupling is the size of eQVzz/h, for the isotope's tabulated quadrupole moment Q (Stone, IAEA, INDC(NDS)-0833, 2021). A site's number counts its element's sites in the structure's order.", "Spin–orbit coupling is left out, which can move the gradients at and beside Au. In our tests it moved some heavy elements' by next to nothing, and Bi's in Bi₂Se₃ by over half."], "caution": "Some of these results are doubtful; see the notes after them.", "values": {"sites": {"Pd1": {"Vzz_1e21_V_per_m2": -2.02, "asymmetry": 0.18, "isotope": "105Pd", "quadrupole_coupling_size_MHz": 32.2, "highest_NQR_line_MHz": 9.59}, "Pd2": {"Vzz_1e21_V_per_m2": -1.12, "asymmetry": 0.4, "isotope": "105Pd", "quadrupole_coupling_size_MHz": 17.9, "highest_NQR_line_MHz": 5.23}, "Pd3": {"Vzz_1e21_V_per_m2": -1.2, "asymmetry": 0.23, "isotope": "105Pd", "quadrupole_coupling_size_MHz": 19.1, "highest_NQR_line_MHz": 5.67}, "Ag": {"Vzz_1e21_V_per_m2": 0.48, "asymmetry": 0.24}, "Au1": {"Vzz_1e21_V_per_m2": 2.43, "asymmetry": 0.32, "Vzz_axis": "towards a neighbouring Ag", "isotope": "197Au", "quadrupole_coupling_size_MHz": 32.1, "highest_NQR_line_MHz": 16.3}, "Au2": {"Vzz_1e21_V_per_m2": -1.36, "asymmetry": 0.34, "Vzz_axis": "at 45° to its shortest bond (to Pd)", "isotope": "197Au", "quadrupole_coupling_size_MHz": 18.0, "highest_NQR_line_MHz": 9.16}, "Au3": {"Vzz_1e21_V_per_m2": -1.72, "asymmetry": 0.92, "Vzz_axis": "along b", "isotope": "197Au", "quadrupole_coupling_size_MHz": 22.8, "highest_NQR_line_MHz": 12.9}}}, "structure": {"cell": {"a": 12.147, "b": 3.98, "c": 9.104, "beta": 117.09}, "sites": [["Pd", "2a", 0, 0, 0], ["Pd", "4i", 0.0848, 0, 0.7491], ["Pd", "4i", 0.1665, 0, 0.4994], ["Ag", "4i", 0.4176, 0, 0.7475], ["Au", "2d", 0, 0.5, 0.5], ["Au", "4i", 0.2495, 0, 0.2542], ["Au", "4i", 0.3354, 0, 0.0012]], "relaxed_in": "r²SCAN", "starting_structure": "a calculated one from the Alexandria database"}, "ground_state": {"method": "r²SCAN", "program": "our DFT code", "energy_above_hull_meV_per_atom": 10, "magnetic_order": "none"}, "notes_on_the_results": {"notes": ["At Au1, a coarser mesh of k-points changes the gradient by 5%.", "At Au2, a coarser mesh of k-points changes the gradient by 14%.", "By Löwdin's projections in our DFT code, Au1's d orbitals hold 9.74 electrons, and dxy + dx²−y² − (dxz + dyz)/2 − dz² is −0.01, with z along the axis of Vzz; Au2's d orbitals hold 9.75 electrons, and dxy + dx²−y² − (dxz + dyz)/2 − dz² is +0.01, with z along the axis of Vzz; Au3's d orbitals hold 9.76 electrons, and dxy + dx²−y² − (dxz + dyz)/2 − dz² is 0.00, with z along the axis of Vzz. These counts move charge from anions to cations, so they compare only between sites with like neighbours, and to about 0.03 electron. A positive imbalance makes Vzz more positive, but uneven p orbitals, which aren't counted, often outweigh it.", "The gradient at Pd1, Pd2 and Pd3 is what is left of large parts that cancel. In our repeats of gradients over 0.3 × 10²¹ V/m² that passed our other checks, our DFT code's and VASP's sizes differed by over a quarter at 3 of 36 sites of Pd.", "The gradient at Au1, Au2 and Au3 is less sure than the known error says. Those of linear gold(I) were 11 to 38% too small, and those of square-planar gold(III) up to 1.9 mm/s off, most of all where the measured one is near zero.", "At Pd1, Pd2, Pd3 and Ag, a coarser mesh of k-points may change the gradient by up to a quarter, or by 0.04 × 10²¹ V/m² where it is small.", "Where the asymmetry is near 1, Vzz's sign and axis say little."]}, "run_times": {"this_property": ["Our DFT code, r²SCAN single point with electric field gradients (12 atoms, 960 k-points): 24 s on 16 vCPUs (Intel Xeon).", "Our DFT code, r²SCAN single point with electric field gradients on a coarser k-mesh as a check (12 atoms, 480 k-points): 2.1 min on 4 vCPUs (Intel Xeon).", "Our DFT code, r²SCAN single point (12 atoms, 480 k-points): 45 s on 16 vCPUs (Intel Xeon).", "Together these used 27 vCPU-minutes."]}}